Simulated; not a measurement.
{"formula": "CuSb6O8(SO4)2", "space_group": "P-1", "property": "band gap", "method": {"name": "HSE06, without phonons or spin–orbit coupling, but for the values that name the coupling", "program": "dft", "known_error": "In our tests on nine magnetic oxides of copper, HSE06's gap was always wider than the measured one, by 1.4 eV on average."}, "notes": ["Whether the gap is direct is judged in the zone of the magnetic cell, which is twice as large as the crystal's primitive cell and folds its bands.", "Excitations within a partly filled d shell can absorb light far below this gap.", "That is with the moments along c, and is only an estimate, since a magnet's band edges may be other states in the two methods.", "The remaining notes are on the crystal's structure and ground state.", "r²SCAN binds monovalent Cu in oxides too weakly against divalent Cu and the metal, by about 0.1 eV for each Cu atom in our test against measurement. So it makes Cu₂O unstable against CuO and Cu, though the real one is stable.", "r²SCAN+rVV10 can choose the wrong magnetic order, or give one to a crystal that really has none."], "structure": {"cell": {"a": 5.514, "b": 7.654, "c": 9.263, "alpha": 96.37, "beta": 93.7, "gamma": 109.89}, "sites": [["Cu", "1a", 0, 0, 0], ["Sb", "2i", 0.2963, 0.9822, 0.7195], ["Sb", "2i", 0.3423, 0.356, 0.303], ["Sb", "2i", 0.3431, 0.6636, 0.9829], ["O", "2i", 0.0361, 0.16, 0.1835], ["O", "2i", 0.058, 0.5187, 0.2715], ["O", "2i", 0.1058, 0.2603, 0.5982], ["O", "2i", 0.2482, 0.8499, 0.2533], ["O", "2i", 0.323, 0.7342, 0.4791], ["O", "2i", 0.3314, 0.129, 0.9227], ["O", "2i", 0.4422, 0.7985, 0.7961], ["O", "2i", 0.4638, 0.48, 0.1278], ["S", "2i", 0.1283, 0.712, 0.3559]], "relaxed_in": "r²SCAN+rVV10", "starting_structure": "a measured one from the Crystallography Open Database"}, "values": {"band_gap_eV": 2.91, "gap_type": "indirect, but nearly direct", "least_direct_gap_eV": 2.94, "band_gap_with_spin_orbit_eV": 2.9, "sizes_of_the_largest_moments_within_atomic_spheres_μB": {"Cu": 0.75}}, "ground_state": {"method": "r²SCAN+rVV10", "program": "dft", "energy_above_hull_meV_per_atom": 9, "band_gap_eV": 1.36, "band_gap_with_spin_orbit_eV": 1.35, "magnetic_order": "antiferromagnetic"}, "notes_on_the_results": {"notes": ["The gap with spin–orbit coupling is HSE06's, less the 0.01 eV that the coupling takes from the gap in r²SCAN+rVV10 on this structure."]}, "run_times": {"this_property": ["HSE06 single point with band energies (50 atoms, 12 k-points, bands at 2 k-points, spin-polarised): 97 s on 32 vCPUs (AMD EPYC)."]}}